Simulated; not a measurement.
{"formula": "Sn0.619S0.381O2", "space_group": "P4_2/mnm", "property": "random alloy", "of": {"alloy": "Sn1-xSxO2", "x": 0.381}, "method": {"name": "r²SCAN on a special quasirandom cell of 126 atoms, at 0 K and without the entropy of mixing; the gap is HSE06's without spin–orbit coupling, self-consistent on one k-point, plus what a dense mesh adds in the end members, and with degenerate band edges averaged", "program": "The DFT code, and icet 4.0 for the arrangement", "known_error": "In our tests on 31 oxides and halides of Zn, Cd, Ga, In, Ge, Sn or Sb, HSE06's gap was nearly always narrower than the measured one, by 0.55 eV on average."}, "notes": ["The distances are means over each shared site's 6 nearest atoms in the structure that is given, and leave out any bond that the cell has formed since."], "caution": "Some of these results are doubtful; see the notes after them.", "values": {"band_gap_eV": 1.63, "band_gap_with_spin_orbit_eV": 1.63, "gap_type": null, "bowing_at_this_x_eV": null, "end_members_gaps_in_this_structure_eV": {"SnO2": 2.84}, "mixing_energy_meV_per_atom": -286.5, "interaction_parameter_eV_per_shared_site": -3.645, "formation_energy_eV_per_atom": -1.371, "density_g_per_cm3": 5.09, "volume_Å3_per_atom": 12.8, "volume_above_vegards_law_percent": 12.2, "mean_lengths_of_the_given_structures_bonds_Å": {"Sn–O": 2.12, "S–O": 2.18}}, "structure": {"cell": {"a": 4.874, "c": 3.233}, "sites": [[{"Sn": 0.619, "S": 0.381}, "2a", 0, 0, 0], ["O", "4f", 0.307, 0.307, 0]], "relaxed_in": "r²SCAN", "starting_structure": "one between the relaxed SnO2 and SO2, both begun in the structure of SnO2, which is a measured one from the Crystallography Open Database"}, "ground_state": {"method": "r²SCAN", "program": "dft", "energy_above_hull_meV_per_atom": 224}, "notes_on_the_results": {"notes": ["The cell didn't keep the structure that is given, since its atoms moved up to 1.0 Å from their sites, so its values are those of a distorted form.", "Its mixing energy is beyond any such alloy's, so the calculation probably failed.", "The valence top has only 6% of its weight at Γ and the conduction bottom has only 26% of its weight at Γ, unlike an end member's, so the gap counts as neither direct nor indirect. It may be narrower in a larger cell.", "The bowing has no value, since SO2 has no gap in this structure.", "By a learned potential, SO2 would distort in this structure and gain 1134 meV per atom. Its energy and volume leave that out, while the alloy's cell was free to distort, so the mixing energy may be too low, and the departure from Vegard's law may be the distortion's.", "Among measured and predicted phases the hull is of SnO2 (P4_2/mnm), Sn(SO4)2 (Pbca) and S, and lies 511 meV per atom below the end members in this structure, from which the mixing energy is taken.", "The structure is the supercell's average, in SnO2's symmetry, and the atoms lie up to 1.02 Å from its sites. A learned potential took the relaxation's first steps, and DFT finished it.", "The formation energy is relative to orthorhombic S₈, grey Sn and O₂ molecules."]}, "run_times": {"this_property": ["r²SCAN single point, 4 runs (6 atoms): from 4 s (72 k-points) to 11 s (168 k-points) on 4 vCPUs, summing to 29 s.", "r²SCAN relaxation (6 atoms, 175 k-points, 5 steps): 5 s on 4 vCPUs (Intel Xeon).", "r²SCAN single point with band energies, 2 runs (6 atoms, 175 k-points): 4 s (bands at 3 k-points) and 9 s (bands at 93 k-points) on 4 vCPUs (Intel Xeon).", "r²SCAN+SOC single point with band energies (6 atoms, 72 k-points, bands at 9 k-points): 6 s on 4 vCPUs (Intel Xeon).", "The learned potential PET-MAD, first guess at the structure, which DFT may not use (6 atoms): 14 s on 4 vCPUs (AMD EPYC).", "r²SCAN single point, 6 runs (6 atoms): from 3 s (252 k-points, light settings) to 7 s (1,408 k-points) on 4 vCPUs (Intel Xeon), summing to 27 s.", "r²SCAN relaxation, 3 runs (6 atoms): from 4 s (216 k-points, 2 steps) to 10 s (576 k-points, 9 steps) on 4 vCPUs (Intel Xeon), summing to 21 s.", "r²SCAN relaxation, 2 runs: 8 s (6 atoms, 1,408 k-points, 7 steps) and 2.3 min (126 atoms, 2×2×2 k-mesh, 9 steps) on 16 vCPUs.", "r²SCAN single point with band energies, 2 runs (6 atoms): 4 s (21 k-points, bands at 3 k-points) and 8 s (686 k-points, bands at 318 k-points) on 4 vCPUs (Intel Xeon).", "r²SCAN single point with band energies (126 atoms, 1 k-point, bands at 1 k-point): 11 s on 16 vCPUs (AMD EPYC).", "The learned potential PET-MAD, relaxations of the shaken end members, with the choice of their supercell (126 atoms): 3.5 min on 4 vCPUs (Intel Xeon).", "HSE06 single point with band energies, 3 runs (6 atoms, bands at 3 k-points): from 5 s (175 k-points) to 7 s (250 k-points) on 16 vCPUs (Intel Xeon), summing to 18 s.", "icet and the learned potential PET-MAD, search for a special quasirandom structure, and its relaxation to start DFT from (126 atoms): 2.0 min on 4 vCPUs (Intel Xeon).", "r²SCAN relaxation, unconverged (126 atoms, 2×2×2 k-mesh, 16 steps): 3.4 min on 16 vCPUs (Intel Xeon).", "r²SCAN+SOC single point with band energies (6 atoms, 21 k-points, bands at 3 k-points): 6 s on 4 vCPUs (Intel Xeon).", "r²SCAN+SOC single point with band energies (126 atoms, 1 k-point, bands at 1 k-point): 80 s on 16 vCPUs (Intel Xeon).", "HSE06 single point with unfolded bands (126 atoms, 1 k-point, bands at 1 k-point): 17 min on 16 vCPUs (Intel Xeon).", "Together these used 7.1 vCPU-hours.", "Of these, the runs added for a random alloy's supercell (methods run: r²SCAN, a learned potential, HSE06, r²SCAN+SOC) used 7.1 vCPU-hours.", "A calculation may also rest on runs that weren't added for it.", "Its runs, timed or not, include those on its pure end members."]}}